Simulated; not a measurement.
{"formula": "Y3ScFe8", "space_group": "R3m", "property": "magnetic ground state among collinear orders", "method": {"name": "r²SCAN", "program": "dft", "known_error": "On metals of V to Ni other than oxides and halides in our tests, it told rightly whether a magnet has a net moment or is an antiferromagnet in 82 of 96, made strong magnets' net moments 14% too large on average, and gave moments to 13 of 22 that have no magnetic order. Its competing phases and elements may have used any of our builds. Put on one zero, their energies agreed within 0.13 meV per atom in nine of ten, but about one magnetic run in fifty ended in another state."}, "notes": ["The moments are spins alone, and a site's is that within a sphere whose radius is about 0.4 of its atom's shortest bond.", "A label such as Y1 counts that element's sites, in the structure's order.", "Moments that are too large can reverse the polarisation's sign, as they do in iron.", "r²SCAN puts the magnetic metals Cr, Fe and Co too low in energy beside many of their compounds, so one that has been made can seem unstable, most of all where that element is among its competing phases.", "In our tests r²SCAN made most magnetic metals' net moments too large, a few by over half. A weak moment can be several times too large, and even a large one may not be real."], "caution": "Some of these results are doubtful; see the notes after them.", "values": {"magnetic_order": "ferrimagnetic", "kind_of_order_is_decided_in_this_method": true, "net_moment_μB_per_formula_unit": 14.62, "magnetisation_T": 0.88, "site_moments_μB": {"Y1": -0.5, "Y2": -0.55, "Y3": -0.54, "Sc": -0.78, "Fe1": 2.56, "Fe2": 2.57, "Fe3": 2.56, "Fe4": 2.57}, "spin_polarisation_at_fermi_level_percent": -70, "list_of_orders": [{"order": "parallel spins on Fe1, Fe2, Fe3 and Fe4 with Y1, Y2, Y3 and Sc opposed", "energy_meV_per_magnetic_atom": 0}, {"order": "spins opposed in none of the Fe1–Fe3 pairs at 2.54 Å, none of the Fe1–Fe4 pairs at 2.56 Å, none of the Fe2–Fe3 pairs at 2.60 Å and all of the Fe2–Fe4 pairs at 2.61 Å", "energy_meV_per_magnetic_atom": 52}, {"order": "spins opposed in none of the Fe1–Fe3 pairs at 2.54 Å, none of the Fe1–Fe4 pairs at 2.56 Å, all of the Fe2–Fe3 pairs at 2.60 Å and none of the Fe2–Fe4 pairs at 2.61 Å", "energy_meV_per_magnetic_atom": 56}, {"order": "spins opposed in all of the Fe1–Fe3 pairs at 2.54 Å, none of the Fe1–Fe4 pairs at 2.56 Å, none of the Fe2–Fe3 pairs at 2.60 Å and none of the Fe2–Fe4 pairs at 2.61 Å", "energy_meV_per_magnetic_atom": 58}]}, "structure": {"cell": {"a": 5.145, "c": 25.289}, "sites": [["Y", "3a", 0, 0, 0], ["Y", "3a", 0, 0, 0.1259], ["Y", "3a", 0, 0, 0.5023], ["Sc", "3a", 0, 0, 0.6261], ["Fe", "3a", 0, 0, 0.3133], ["Fe", "3a", 0, 0, 0.8139], ["Fe", "9b", 0.1659, 0.8341, 0.8985], ["Fe", "9b", 0.1681, 0.8319, 0.3952]], "relaxed_in": "r²SCAN", "starting_structure": "a calculated one from the Alexandria database"}, "ground_state": {"method": "r²SCAN", "program": "dft", "energy_above_hull_meV_per_atom": 51}, "notes_on_the_results": {"notes": ["By their coarse meshes of k-points, the list's energies can be several meV off.", "The polarisation is averaged over about 0.1 eV, and is negative since it favours the minority spin.", "This is the lowest state found from 20 collinear starts. The list's distances and energies, per Fe, are from rougher runs with fewer k-points, on the structure relaxed from parallel spins. With the two compared states relaxed and with the full k-points, the best other state of short period whose large spins aren't parallel (spins opposed in none of the Fe1–Fe3 pairs at 2.54 Å, none of Fe1–Fe4 at 2.56 Å, all of Fe2–Fe3 at 2.60 Å and all of Fe2–Fe4 at 2.61 Å) lies 77 meV per Fe higher. An order that turns over less often, as with two layers up and two down, or unevenly, as with one spin in four, lies closer to parallel spins, at +33 meV per Fe with the full k-points, but isn't counted as the best other state. At least one more order whose period is longer than the shortest in its direction lies closer too, and isn't counted either. The list leaves out further states, from +56 up."]}}